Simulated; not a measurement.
{"formula": "La11Ir4In9", "space_group": "Cmmm", "property": "Bader charges", "method": {"name": "r²SCAN, with Bader's analysis of the density", "program": "our DFT code", "known_error": "In our tests on over 100 crystals, our DFT code's and VASP's mean charges of an element differed by 0.01 e in the median, and by about 0.3 e at most, in perchlorates, where our DFT code's match a calculation with all the electrons."}, "notes": ["Sites are numbered by element in the order of the structure's list, and are given only where an element's atoms differ by 0.05 e or more.", "A Bader charge is not an oxidation state: in a salt it's usually smaller, and in an alloy it also counts how the atoms share the space.", "Our own script averages the atoms' charges, and gives any maximum of the density on a bond between two like atoms of a non-metal or metalloid to those atoms.", "Electrons between the atoms, as in an electride, count as an atom's unless the density has a maximum there.", "The values leave out spin–orbit coupling."], "structure": {"cell": {"a": 15.131, "b": 22.495, "c": 3.937}, "sites": [["La", "2a", 0, 0, 0], ["La", "4g", 0.3138, 0, 0], ["La", "4i", 0, 0.1628, 0], ["La", "4i", 0, 0.3761, 0], ["La", "8p", 0.2481, 0.1693, 0], ["Ir", "8q", 0.1579, 0.3964, 0.5], ["In", "2c", 0.5, 0, 0.5], ["In", "8q", 0.0997, 0.2658, 0.5], ["In", "8q", 0.1503, 0.0685, 0.5]], "relaxed_in": "r²SCAN", "starting_structure": "a calculated one from the Alexandria database"}, "values": {"mean_charges_e": {"La": 1.29, "Ir": -1.69, "In": -0.83}, "charges_of_unlike_sites_e": {"La1": 1.15, "La2": 1.43, "La3": 1.16, "La4": 1.43, "La5": 1.26, "In1": -0.58, "In2": -0.87, "In3": -0.85}, "mean_basin_volumes_Å3": {"La": 24.3, "Ir": 27.9, "In": 32.3}}, "ground_state": {"method": "r²SCAN", "program": "our DFT code", "energy_above_hull_meV_per_atom": 0, "magnetic_order": "none"}, "run_times": {"this_property": ["Our DFT code, r²SCAN single point with Bader charges (24 atoms, 168 k-points): 32 s on 16 vCPUs (AMD EPYC)."]}}